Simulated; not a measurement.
{"formula": "AgIn12Bi3", "space_group": "P4/mmm", "property": "electric field gradients and quadrupole couplings", "method": {"name": "r²SCAN", "program": "dft", "known_error": "In our tests on 74 crystals, 83 quadrupole couplings of various elements lay typically 10% from the measured ones, and within 25% four times in five, though small ones can be far off."}, "notes": ["The gradients are for atoms at rest. Vzz is the tensor's principal value of largest size. A coupling is the size of eQVzz/h, for the isotope's tabulated quadrupole moment Q (Stone, IAEA, INDC(NDS)-0833, 2021, and for Bi arXiv:2503.19488). A site's number counts its element's sites in the structure's order. The gradients are calculated with harder PAW data than usual, which can change the gradients at elements other than Bi by about a tenth.", "Spin–orbit coupling is left out, which can move the gradients at and beside In and Bi. In our tests it moved some heavy elements' by next to nothing, and Bi's in Bi₂Se₃ by over half."], "caution": "Some of these results are doubtful; see the notes after them.", "values": {"sites": {"Ag": {"Vzz_1e21_V_per_m2": null}, "In1": {"Vzz_1e21_V_per_m2": null}, "In2": {"Vzz_1e21_V_per_m2": 14.0, "asymmetry": 0.0, "isotope": "115In", "quadrupole_coupling_size_MHz": 261, "highest_NQR_line_MHz": 43.4}, "In3": {"Vzz_1e21_V_per_m2": 3.11, "asymmetry": 0.0, "isotope": "115In", "quadrupole_coupling_size_MHz": 58.0, "highest_NQR_line_MHz": 9.67}, "In4": {"Vzz_1e21_V_per_m2": 3.47, "asymmetry": 0.83, "isotope": "115In", "quadrupole_coupling_size_MHz": 64.7, "highest_NQR_line_MHz": 10.2}, "In5": {"Vzz_1e21_V_per_m2": 6.0, "asymmetry": 0.11, "isotope": "115In", "quadrupole_coupling_size_MHz": 112, "highest_NQR_line_MHz": 18.7}, "Bi1": {"Vzz_1e21_V_per_m2": 12.5, "asymmetry": 0.0, "Vzz_axis": "along c", "isotope": "209Bi", "quadrupole_coupling_size_MHz": 127, "highest_NQR_line_MHz": 21.2}, "Bi2": {"Vzz_1e21_V_per_m2": 16.2, "asymmetry": 0.0, "Vzz_axis": "along c", "isotope": "209Bi", "quadrupole_coupling_size_MHz": 165, "highest_NQR_line_MHz": 27.6}}}, "structure": {"cell": {"a": 4.434, "c": 22.213}, "sites": [["Ag", "1a", 0, 0, 0], ["In", "1c", 0.5, 0.5, 0], ["In", "1d", 0.5, 0.5, 0.5], ["In", "2h", 0.5, 0.5, 0.2158], ["In", "4i", 0, 0.5, 0.1047], ["In", "4i", 0, 0.5, 0.3713], ["Bi", "1b", 0, 0, 0.5], ["Bi", "2g", 0, 0, 0.2608]], "relaxed_in": "r²SCAN", "starting_structure": "a calculated one from the Alexandria database"}, "ground_state": {"method": "r²SCAN", "program": "dft", "energy_above_hull_meV_per_atom": 82, "magnetic_order": "none"}, "notes_on_the_results": {"notes": ["In 10²¹ V/m², Vzz comes out as +0.36 (asymmetry 0.00) at Ag and −0.64 (asymmetry 0.00) at In1. That isn't given as a value, since it changes much with the k-points.", "By Löwdin's projections, Bi1's p orbital along the axis of Vzz holds 1.00 electrons, and the two across it 1.03 each on average; Bi2's p orbital along the axis of Vzz holds 0.97 electrons, and the two across it 1.05 each on average. These counts move charge from anions to cations, so they compare only between sites with like neighbours, and to about 0.03 electron. In our tests an imbalance of under 0.2 electron followed the gradient poorly.", "At In2, In3, In4 and In5, a coarser mesh of k-points may change the gradient by up to a quarter, or by 0.04 × 10²¹ V/m² where it is small.", "Where the asymmetry is near 1, Vzz's sign and axis say little.", "The remaining notes are on the crystal's structure and ground state.", "The crystal's relaxation moved far from the starting structure."]}, "run_times": {"this_property": ["r²SCAN single point with electric field gradients, 2 runs (16 atoms, 800 eV cutoff): 70 s (256 k-points) and 2.2 min (392 k-points) on 16 vCPUs (Intel Xeon).", "r²SCAN single point (16 atoms, 256 k-points): 27 s on 16 vCPUs (Intel Xeon).", "Together these used 61 vCPU-minutes."]}}